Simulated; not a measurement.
{"formula": "La4BiAs2", "space_group": "Cmcm", "property": "relaxed structure and formation energy", "method": {"name": "r²SCAN+rVV10", "program": "dft", "known_error": "On compounds with a large volume per atom in our tests, it missed measured formation enthalpies by 0.06 eV per atom and volumes by 1.7% on average. Its competing phases and elements may have used any of our builds. Put on one zero, their energies agreed within 0.13 meV per atom in nine of ten, but about one magnetic run in fifty ended in another state."}, "notes": ["A learned potential took the relaxation's first steps, and DFT finished it. No distortion of lower symmetry was looked for, except any that an order of spins or orbitals brings, so the crystal may be unstable against one.", "The values with spin–orbit coupling rest on a further run, with no atom moved and the spins started along c. All the others leave it out.", "The hull is built from a list of measured and predicted phases of these elements, in the same method. Most of those were relaxed by a learned potential and then loosely by DFT, which in a few left the potential's cell as it was.", "Without spin–orbit coupling, which lowers free atoms of Tl, Pb, Bi and Po, the cohesive energy is too high.", "The states at the Fermi level are averaged over about 0.1 eV.", "A label such as La1 counts that element's sites, in the structure's order.", "The formation energy is relative to double hcp La, rhombohedral Bi and grey As.", "Our list of phases has no other structure of this formula, so none was compared.", "r²SCAN+rVV10 can give a metal moments that are too large, or that the real one lacks, and can choose the wrong order."], "caution": "Some of these results are doubtful; see the notes after them.", "values": {"formation_energy_eV_per_atom": -1.41, "energy_above_hull_meV_per_atom": 37, "cohesive_energy_eV_per_atom": 5.06, "band_gap_eV": 0.0, "states_at_fermi_level_per_eV_per_atom": 0.63, "unenhanced_sommerfeld_coefficient_mJ_per_K2_per_mol_of_atoms": 1.5, "density_g_per_cm3": 6.59, "volume_Å3_per_atom": 32.93, "magnetic_order": "ferromagnetic", "kind_of_order_is_decided_in_this_method": false, "net_moment_μB_per_formula_unit": 0.97, "formation_energy_with_spin_orbit_eV_per_atom": -1.407, "band_gap_with_spin_orbit_eV": 0.0, "states_at_fermi_level_with_spin_orbit_per_eV_per_atom": 0.64, "dimensions_of_bonding": 3, "is_polar": false, "nearest_neighbours_Å": {"La–As": 2.95, "La–Bi": 3.26}, "neighbours": {"La1": "4 As at 3.06 Å and 2 Bi at 3.96 Å [LaAs₄ square]", "La2": "2 As at 2.97 Å and 2 Bi at 3.26 Å [LaAs₂Bi₂, with angles of 85, 105 and 138°]", "La3": "3 As (1 at 2.95 and 2 at 3.02 Å), 2 Bi at 3.44 Å and 1 La at 3.87 Å", "Bi": "8 La (2 at 3.26, 4 at 3.44 and 2 at 3.96 Å) [1 more La at 4.73 Å]", "As": "6 La at 2.95 to 3.06 Å [AsLa₆ octahedron, angles 87 to 94°]"}, "lowest_mixture_of_other_formulas": [{"formula": "La6BiAs4", "space_group": "Cmcm", "share_of_atoms": 0.786, "formation_energy_eV_per_atom": -1.588, "structure_is_from": "Alexandria"}, {"formula": "La2Bi", "space_group": "I4/mmm", "share_of_atoms": 0.214, "formation_energy_eV_per_atom": -0.93, "structure_is_from": "the Materials Project"}], "energy_above_that_mixture_meV_per_atom": 37}, "structure": {"cell": {"a": 4.421, "b": 14.256, "c": 14.627}, "sites": [["La", "4a", 0, 0, 0], ["La", "4c", 0, 0.4391, 0.25], ["La", "8f", 0, 0.2676, 0.6178], ["Bi", "4c", 0, 0.1072, 0.25], ["As", "8f", 0, 0.3647, 0.0604]], "relaxed_in": "r²SCAN+rVV10", "before_relaxation": {"source": "a calculated one from the Alexandria database", "space_group": "Cmcm", "cell": {"a": 4.436, "b": 14.281, "c": 14.684}, "sites": [["La", "4a", 0, 0, 0], ["La", "4c", 0, 0.4391, 0.25], ["La", "8f", 0, 0.2679, 0.6173], ["Bi", "4c", 0, 0.1072, 0.25], ["As", "8f", 0, 0.3644, 0.0608]]}}, "notes_on_the_results": {"notes": ["Through its 4 As, La1 shares edges with 4 La, and corners with 12 La (La–As–La 92 to 179°). Through its 2 As, La2 shares corners with 10 La (La–As–La 88 to 173°). Through its 3 As, La3 shares edges with 3 La, and corners with 9 La (La–As–La 88 to 179°). That count leaves out Bi.", "The magnetic order is undecided, since a rougher run with opposed spins, which are slight within the atomic spheres, ended near or below parallel spins and wasn't followed up."]}, "run_times": {"relaxation_and_ground_state": ["The learned potential PET-MAD, first guess at the structure, which DFT may not use (14 atoms): 16 s on 4 vCPUs (AMD EPYC).", "r²SCAN+rVV10 single point (14 atoms, 24 k-points, spin-polarised): 35 s on 4 vCPUs (AMD EPYC).", "r²SCAN+rVV10 single point, 11 runs: from 9 s (14 atoms, 96 k-points, light settings) to 47 s (14 atoms, 192 k-points, spin-polarised) on 16 vCPUs (AMD EPYC), summing to 4.2 min.", "r²SCAN+rVV10 relaxation, 2 runs (14 atoms, 80 k-points): 21 s (6 steps) and 46 s (spin-polarised, 5 steps) on 16 vCPUs (AMD EPYC).", "r²SCAN+rVV10 single point with band energies (14 atoms, 192 k-points, bands at 118 k-points, spin-polarised): 1.7 min on 16 vCPUs (AMD EPYC).", "r²SCAN+rVV10 single point with density of states (14 atoms, 40 k-points, 320-point k-mesh for the density of states, spin-polarised): 35 s on 16 vCPUs (AMD EPYC).", "r²SCAN+rVV10+SOC single point with density of states (14 atoms, 40 k-points, 320-point k-mesh for the density of states): 2.0 min on 16 vCPUs (AMD EPYC).", "Together these used 2.6 vCPU-hours."]}}